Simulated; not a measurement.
{"formula": "ZnGaAlO4", "space_group": "Imma", "property": "self-trapping of a carrier as a small polaron", "of": {"carrier": "electron"}, "method": {"name": "r²SCAN supercell at one k-point, searched from several distortions in PBEsol, with the carrier's self-interaction avoided by taking its energy from an orbital of the distorted, neutral cell and its forces from a run with a twentieth of it", "program": "VASP 6.6.1, with our DFT code for the permittivities", "known_error": "In 34 cases in oxides and halides, of which only three were free holes, it agreed with measurement on whether a carrier traps itself."}, "notes": ["A starting distortion around a single atom was calculated for Ga and Zn, and for no other element.", "Only a few of the crystal's bonds and sites were distorted, so a trap elsewhere isn't ruled out.", "The remaining notes are on the crystal's structure and ground state.", "The gap in r²SCAN is typically 20 to 30% too narrow, by our tests."], "structure": {"cell": {"a": 5.76, "b": 5.835, "c": 8.22}, "sites": [["Zn", "4e", 0, 0.25, 0.6266], ["Ga", "4a", 0, 0, 0], ["Al", "4c", 0.25, 0.25, 0.25], ["O", "8h", 0, 0.0309, 0.2414], ["O", "8i", 0.2298, 0.25, 0.0176]], "relaxed_in": "r²SCAN", "starting_structure": "a calculated one from the Alexandria database"}, "values": {"trapping_energy_eV": 0.0}, "ground_state": {"method": "r²SCAN", "program": "our DFT code", "energy_above_hull_meV_per_atom": 8, "magnetic_order": "none"}, "notes_on_the_results": {"notes": ["The supercell has 84 atoms, and its images lie 10.0 Å apart. In that cell, at one mean-value k-point, away from Γ, VASP relaxed three starting distortions with PBEsol, in which none bound the electron, and then the likeliest of them with r²SCAN. In r²SCAN, at that k-point, the undistorted cell's lowest empty orbital is 51% on O, 23% on Ga, 20% on Zn and 6% on Al, counting only what lies within spheres about the atoms, which would miss much of it if it is s-like.", "No self-trapped electron was found. From the likeliest starting structure it spread too far to count as localised in both functionals, even when the forces that it exerts on the atoms were artificially increased. So the trapping energy is given as 0. A large polaron, wider than the cell, isn't ruled out."]}, "run_times": {"this_property": ["Our DFT code, r²SCAN single point (14 atoms, 4×4×4 k-mesh): 5 s on 4 vCPUs (Intel Xeon 6975P-C).", "Our DFT code, r²SCAN DFPT Γ-point phonons, permittivity and Born charges with their ground state (14 atoms, 4×4×4 k-mesh, further k-points of its own for the field's response): 63 s on 4 vCPUs (Intel Xeon 6975P-C).", "pydefect, finite-size charge corrections, 2 runs: 3 s each on 4 vCPUs (AMD EPYC)."]}}